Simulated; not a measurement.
{"material": "amorphous Ga₀.₆Zr₀.₄O₁.₇ on 4H-SiC", "family": "amorphous insulators on GaN and silicon carbide", "design": {"channel": "4H-SiC", "host": "Ga", "guest": "Zr", "share": 0.4, "nitrogen": 0}, "what": "one periodic stack of amorphous Ga₀.₆Zr₀.₄O₁.₇ and 4H-SiC(0001), with two interfaces", "formula": "Ga24Zr16C120H24O80Si120", "method": "Quenched from the melt with the learned potential PET-MAD, and partly relaxed in r²SCAN with the channel's inner planes held. The barriers use this stack's line-up, HSE06 edges for the channel, and dielectric-dependent PBE0 edges for the vibrating glass. The channel is two mirrored halves, whose backs are capped with hydrogen and face each other across a gap.", "check_against_measurements": {"summary": "Barriers for holes were compared with 18 photoemission values from three groups, mostly of simple oxides on GaN. A change of insulator within one group's values was 0.63 eV off, against 1.03 eV for predicting no change, but among the metal oxides alone it was hardly better than predicting no change. Barriers for electrons failed the same check (1.6 eV off, no better than no change), and oxynitrides, the interface's own dipole and the other properties are unchecked.", "properties": {"barrier for holes": {"bar": "missed, with an error in a change of 0.63 eV, where 0.5 was allowed and predicting no change gives 1.03", "least_change_taken_as_resolved": "0.65 eV"}}, "failed": {"barrier for electrons": "an error in a change of 1.63 eV, against a bar of 0.50 and 1.60 for predicting no change"}}, "known_limit": "Against 12 measured cases on GaN and SiC, ten of this method's conduction edges were within about 0.8 eV, as often high as low. MgO's was about 3 eV too low, and that of an oxide of Al and Ti 1.5 eV too high. So a change in the barrier for electrons between insulators was no better than predicting none.", "caveats": ["By our own rule, a cell is partly crystallised if its cations' strongest Bragg peak is over half a perfect crystal's. Glassy ones have 0.15 to 0.4 of it, and some lie between.", "The hybrid's gaps of these glasses can miss those of real films by about 2 eV either way. Silica's is 9.9 eV against a measured 8.9 (Afanas'ev and Stesmans, 2000), and MgO's barriers on GaN are 2.3 eV for holes and 0.1 for electrons, against a measured 1.2 and 2.8 (Supardan and colleagues, 2019)."], "quench_ps": 13.8, "partly_crystallised": false, "strongest_bragg_peak_of_the_cations": 0.185, "barriers_ev": {"electrons": -0.498, "holes": 2.65}, "r2scan_gap_at_one_k_point_ev": 1.671, "largest_force_left_ev_angstrom": 0.096, "structure_from_learned_potential": {"lattice_angstrom": [[9.228, 5.328, 0.0], [-9.228, 5.328, 0.0], [0.0, 0.0, 45.86]], "sites_fractional": [["Si", 0.9953, 0.498, 0.598], ["Si", 0.1665, 0.8319, 0.5987], ["Si", 0.9993, 0.9985, 0.5978], ["Si", 0.1665, 0.3335, 0.5979], ["Si", 0.3344, 0.6657, 0.5985], ["Si", 0.3277, 0.1625, 0.5983], ["Si", 0.5007, 0.5024, 0.5987], ["Si", 0.6691, 0.8346, 0.5992], ["Si", 0.5001, 0.0, 0.598], ["Si", 0.6635, 0.3302, 0.5973], ["Si", 0.8317, 0.6659, 0.5967], ["Si", 0.8333, 0.1653, 0.5969], ["C", 0.1656, 0.6647, 0.5851], ["C", 0.3319, 0.9986, 0.5843], ["C", 0.165, 0.166, 0.5837], ["C", 0.3336, 0.5, 0.5843], ["C", 0.5012, 0.8327, 0.5848], ["C", 0.4959, 0.3318, 0.5852], ["C", 0.666, 0.6678, 0.5841], ["C", 0.8331, 0.9988, 0.5841], ["C", 0.6664, 0.1649, 0.5834], ["C", 0.8309, 0.4987, 0.5834], ["C", 0.0009, 0.8327, 0.5841], ["C", 0.9994, 0.3341, 0.5842], ["Si", 0.1664, 0.6663, 0.5433], ["Si", 0.3328, 0.9997, 0.543], ["Si", 0.1665, 0.1665, 0.5428], ["Si", 0.3335, 0.5, 0.5431], ["Si", 0.5005, 0.8332, 0.5433], ["Si", 0.4988, 0.333, 0.5434], ["Si", 0.6662, 0.667, 0.543], ["Si", 0.8329, 0.9995, 0.5429], ["Si", 0.6665, 0.1662, 0.5427], ["Si", 0.833, 0.4997, 0.5427], ["Si", 0.0006, 0.8335, 0.5429], ["Si", 0.9999, 0.3337, 0.5429], ["C", 0.1667, 0.5, 0.5291], ["C", 0.3333, 0.8333, 0.5291], ["C", 0.1667, 1.0, 0.5291], ["C", 0.3333, 0.3333, 0.5291], ["C", 0.5, 0.6667, 0.5291], ["C", 0.5, 0.1667, 0.5291], ["C", 0.6667, 0.5, 0.5291], ["C", 0.8333, 0.8333, 0.5291], ["C", 0.6667, 1.0, 0.5291], ["C", 0.8333, 0.3333, 0.5291], ["C", 0.0, 0.6667, 0.5291], ["C", 0.0, 0.1667, 0.5291], ["Si", 0.1667, 0.5, 0.4878], ["Si", 0.3333, 0.8333, 0.4878], ["Si", 0.1667, 1.0, 0.4878], ["Si", 0.3333, 0.3333, 0.4878], ["Si", 0.5, 0.6667, 0.4878], ["Si", 0.5, 0.1667, 0.4878], ["Si", 0.6667, 0.5, 0.4878], ["Si", 0.8333, 0.8333, 0.4878], ["Si", 0.6667, 1.0, 0.4878], ["Si", 0.8333, 0.3333, 0.4878], ["Si", 0.0, 0.6667, 0.4878], ["Si", 0.0, 0.1667, 0.4878], ["C", 0.1667, 0.6667, 0.474], ["C", 0.3333, 0.0, 0.474], ["C", 0.1667, 0.1667, 0.474], ["C", 0.3333, 0.5, 0.474], ["C", 0.5, 0.8333, 0.474], ["C", 0.5, 0.3333, 0.474], ["C", 0.6667, 0.6667, 0.474], ["C", 0.8333, 0.0, 0.474], ["C", 0.6667, 0.1667, 0.474], ["C", 0.8333, 0.5, 0.474], ["C", 0.0, 0.8333, 0.474], ["C", 0.0, 0.3333, 0.474], ["Si", 0.1667, 0.6667, 0.4328], ["Si", 0.3333, 0.0, 0.4328], ["Si", 0.1667, 0.1667, 0.4328], ["Si", 0.3333, 0.5, 0.4328], ["Si", 0.5, 0.8333, 0.4328], ["Si", 0.5, 0.3333, 0.4328], ["Si", 0.6667, 0.6667, 0.4328], ["Si", 0.8333, 0.0, 0.4328], ["Si", 0.6667, 0.1667, 0.4328], ["Si", 0.8333, 0.5, 0.4328], ["Si", 0.0, 0.8333, 0.4328], ["Si", 0.0, 0.3333, 0.4328], ["C", 1.0, 0.5, 0.4192], ["C", 0.1667, 0.8333, 0.4192], ["C", 0.0, 0.0, 0.4192], ["C", 0.1667, 0.3333, 0.4192], ["C", 0.3333, 0.6667, 0.4192], ["C", 0.3333, 0.1667, 0.4192], ["C", 0.5, 0.5, 0.4192], ["C", 0.6667, 0.8333, 0.4192], ["C", 0.5, 1.0, 0.4192], ["C", 0.6667, 0.3333, 0.4192], ["C", 0.8333, 0.6667, 0.4192], ["C", 0.8333, 0.1667, 0.4192], ["Si", 1.0, 0.5, 0.378], ["Si", 0.1667, 0.8333, 0.378], ["Si", 0.0, 0.0, 0.378], ["Si", 0.1667, 0.3333, 0.378], ["Si", 0.3333, 0.6667, 0.378], ["Si", 0.3333, 0.1667, 0.378], ["Si", 0.5, 0.5, 0.378], ["Si", 0.6667, 0.8333, 0.378], ["Si", 0.5, 1.0, 0.378], ["Si", 0.6667, 0.3333, 0.378], ["Si", 0.8333, 0.6667, 0.378], ["Si", 0.8333, 0.1667, 0.378], ["C", 0.1667, 0.6667, 0.3642], ["C", 0.3333, 0.0, 0.3642], ["C", 0.1667, 0.1667, 0.3642], ["C", 0.3333, 0.5, 0.3642], ["C", 0.5, 0.8333, 0.3642], ["C", 0.5, 0.3333, 0.3642], ["C", 0.6667, 0.6667, 0.3642], ["C", 0.8333, 0.0, 0.3642], ["C", 0.6667, 0.1667, 0.3642], ["C", 0.8333, 0.5, 0.3642], ["C", 0.0, 0.8333, 0.3642], ["C", 0.0, 0.3333, 0.3642], ["H", 0.1667, 0.6667, 0.3409], ["H", 0.3333, 0.0, 0.3409], ["H", 0.1667, 0.1667, 0.3409], ["H", 0.3333, 0.5, 0.3409], ["H", 0.5, 0.8333, 0.3409], ["H", 0.5, 0.3333, 0.3409], ["H", 0.6667, 0.6667, 0.3409], ["H", 0.8333, 0.0, 0.3409], ["H", 0.6667, 0.1667, 0.3409], ["H", 0.8333, 0.5, 0.3409], ["H", 0.0, 0.8333, 0.3409], ["H", 0.0, 0.3333, 0.3409], ["Si", 0.0002, 0.5066, 0.0002], ["Si", 0.1676, 0.8398, 0.0031], ["Si", 0.0014, 0.0033, 0.9994], ["Si", 0.17, 0.3413, 0.9973], ["Si", 0.3298, 0.6693, 0.0012], ["Si", 0.3304, 0.1665, 0.9976], ["Si", 0.4966, 0.5036, 0.9988], ["Si", 0.6643, 0.8321, 0.0005], ["Si", 0.4988, 0.0027, 0.9994], ["Si", 0.6629, 0.3315, 1.0], ["Si", 0.831, 0.6673, 0.0001], ["Si", 0.8334, 0.1717, 0.9999], ["C", 0.1647, 0.6699, 0.0148], ["C", 0.3354, 0.0058, 0.0144], ["C", 0.1666, 0.1709, 0.0121], ["C", 0.3321, 0.5034, 0.014], ["C", 0.4988, 0.8356, 0.0134], ["C", 0.4968, 0.3342, 0.012], ["C", 0.665, 0.6667, 0.0137], ["C", 0.8338, 0.0029, 0.0129], ["C", 0.6661, 0.1681, 0.0137], ["C", 0.8306, 0.4994, 0.0136], ["C", 0.9971, 0.8359, 0.014], ["C", 0.0014, 0.3384, 0.0123], ["Si", 0.1662, 0.6667, 0.0555], ["Si", 0.3343, 0.0018, 0.0551], ["Si", 0.167, 0.1677, 0.054], ["Si", 0.333, 0.5002, 0.0547], ["Si", 0.4998, 0.8337, 0.0548], ["Si", 0.499, 0.3332, 0.054], ["Si", 0.6661, 0.6663, 0.0548], ["Si", 0.8338, 0.0006, 0.0546], ["Si", 0.6665, 0.1669, 0.0548], ["Si", 0.8327, 0.4995, 0.0548], ["Si", 0.999, 0.834, 0.0551], ["Si", 0.0007, 0.3343, 0.0542], ["C", 0.1667, 0.5, 0.0685], ["C", 0.3333, 0.8333, 0.0685], ["C", 0.1667, 1.0, 0.0685], ["C", 0.3333, 0.3333, 0.0685], ["C", 0.5, 0.6667, 0.0685], ["C", 0.5, 0.1667, 0.0685], ["C", 0.6667, 0.5, 0.0685], ["C", 0.8333, 0.8333, 0.0685], ["C", 0.6667, 1.0, 0.0685], ["C", 0.8333, 0.3333, 0.0685], ["C", 0.0, 0.6667, 0.0685], ["C", 0.0, 0.1667, 0.0685], ["Si", 0.1667, 0.5, 0.1098], ["Si", 0.3333, 0.8333, 0.1098], ["Si", 0.1667, 1.0, 0.1098], ["Si", 0.3333, 0.3333, 0.1098], ["Si", 0.5, 0.6667, 0.1098], ["Si", 0.5, 0.1667, 0.1098], ["Si", 0.6667, 0.5, 0.1098], ["Si", 0.8333, 0.8333, 0.1098], ["Si", 0.6667, 1.0, 0.1098], ["Si", 0.8333, 0.3333, 0.1098], ["Si", 0.0, 0.6667, 0.1098], ["Si", 0.0, 0.1667, 0.1098], ["C", 0.1667, 0.6667, 0.1236], ["C", 0.3333, 0.0, 0.1236], ["C", 0.1667, 0.1667, 0.1236], ["C", 0.3333, 0.5, 0.1236], ["C", 0.5, 0.8333, 0.1236], ["C", 0.5, 0.3333, 0.1236], ["C", 0.6667, 0.6667, 0.1236], ["C", 0.8333, 0.0, 0.1236], ["C", 0.6667, 0.1667, 0.1236], ["C", 0.8333, 0.5, 0.1236], ["C", 0.0, 0.8333, 0.1236], ["C", 0.0, 0.3333, 0.1236], ["Si", 0.1667, 0.6667, 0.1647], ["Si", 0.3333, 0.0, 0.1647], ["Si", 0.1667, 0.1667, 0.1647], ["Si", 0.3333, 0.5, 0.1647], ["Si", 0.5, 0.8333, 0.1647], ["Si", 0.5, 0.3333, 0.1647], ["Si", 0.6667, 0.6667, 0.1647], ["Si", 0.8333, 0.0, 0.1647], ["Si", 0.6667, 0.1667, 0.1647], ["Si", 0.8333, 0.5, 0.1647], ["Si", 0.0, 0.8333, 0.1647], ["Si", 0.0, 0.3333, 0.1647], ["C", 1.0, 0.5, 0.1783], ["C", 0.1667, 0.8333, 0.1783], ["C", 0.0, 0.0, 0.1783], ["C", 0.1667, 0.3333, 0.1783], ["C", 0.3333, 0.6667, 0.1783], ["C", 0.3333, 0.1667, 0.1783], ["C", 0.5, 0.5, 0.1783], ["C", 0.6667, 0.8333, 0.1783], ["C", 0.5, 1.0, 0.1783], ["C", 0.6667, 0.3333, 0.1783], ["C", 0.8333, 0.6667, 0.1783], ["C", 0.8333, 0.1667, 0.1783], ["Si", 1.0, 0.5, 0.2196], ["Si", 0.1667, 0.8333, 0.2196], ["Si", 0.0, 0.0, 0.2196], ["Si", 0.1667, 0.3333, 0.2196], ["Si", 0.3333, 0.6667, 0.2196], ["Si", 0.3333, 0.1667, 0.2196], ["Si", 0.5, 0.5, 0.2196], ["Si", 0.6667, 0.8333, 0.2196], ["Si", 0.5, 1.0, 0.2196], ["Si", 0.6667, 0.3333, 0.2196], ["Si", 0.8333, 0.6667, 0.2196], ["Si", 0.8333, 0.1667, 0.2196], ["C", 0.1667, 0.6667, 0.2334], ["C", 0.3333, 0.0, 0.2334], ["C", 0.1667, 0.1667, 0.2334], ["C", 0.3333, 0.5, 0.2334], ["C", 0.5, 0.8333, 0.2334], ["C", 0.5, 0.3333, 0.2334], ["C", 0.6667, 0.6667, 0.2334], ["C", 0.8333, 0.0, 0.2334], ["C", 0.6667, 0.1667, 0.2334], ["C", 0.8333, 0.5, 0.2334], ["C", 0.0, 0.8333, 0.2334], ["C", 0.0, 0.3333, 0.2334], ["H", 0.1667, 0.6667, 0.2567], ["H", 0.3333, 0.0, 0.2567], ["H", 0.1667, 0.1667, 0.2567], ["H", 0.3333, 0.5, 0.2567], ["H", 0.5, 0.8333, 0.2567], ["H", 0.5, 0.3333, 0.2567], ["H", 0.6667, 0.6667, 0.2567], ["H", 0.8333, 0.0, 0.2567], ["H", 0.6667, 0.1667, 0.2567], ["H", 0.8333, 0.5, 0.2567], ["H", 0.0, 0.8333, 0.2567], ["H", 0.0, 0.3333, 0.2567], ["O", 0.953, 0.4459, 0.8549], ["Ga", 0.0365, 0.1828, 0.7196], ["O", 0.3409, 0.8569, 0.6835], ["Ga", 0.3897, 0.915, 0.8387], ["O", 0.1948, 0.2182, 0.6898], ["O", 0.0749, 0.8475, 0.6897], ["O", 0.7878, 0.7105, 0.6908], ["O", 0.5309, 0.1415, 0.7829], ["O", 0.9233, 0.0512, 0.6861], ["O", 0.1881, 0.1222, 0.8987], ["O", 0.9793, 0.4948, 0.6344], ["O", 0.0021, 0.529, 0.9638], ["O", 0.9571, 0.6386, 0.7338], ["O", 0.1717, 0.8523, 0.9681], ["Ga", 0.3851, 0.2764, 0.6988], ["O", 0.1863, 0.3639, 0.9621], ["O", 0.3995, 0.2308, 0.7361], ["Zr", 0.982, 0.3908, 0.8146], ["O", 0.6807, 0.8421, 0.6356], ["Ga", 0.1431, 0.1652, 0.6514], ["O", 0.6709, 0.8326, 0.9649], ["O", 0.034, 0.8764, 0.8588], ["O", 0.1078, 0.5482, 0.7822], ["O", 0.2211, 0.4247, 0.8961], ["O", 0.3357, 0.0563, 0.8423], ["Zr", 0.6262, 0.6091, 0.8806], ["Ga", 0.6953, 0.9651, 0.8777], ["O", 0.1062, 0.6085, 0.6883], ["O", 0.0014, 0.9932, 0.7371], ["Zr", 0.7298, 0.5158, 0.7194], ["O", 0.8362, 0.1691, 0.6329], ["O", 0.329, 0.7361, 0.7353], ["Ga", 0.5565, 0.5639, 0.786], ["O", 0.4846, 0.513, 0.9638], ["O", 0.7784, 0.5724, 0.8498], ["O", 0.9871, 0.7664, 0.7899], ["Zr", 0.8116, 0.9989, 0.9419], ["O", 0.8447, 0.104, 0.8546], ["O", 0.725, 0.3242, 0.9062], ["Ga", 0.807, 0.3257, 0.6534], ["O", 0.7617, 0.5834, 0.9063], ["O", 0.5135, 0.5235, 0.6343], ["O", 0.3846, 0.6058, 0.6934], ["O", 0.6617, 0.5606, 0.7557], ["O", 0.3027, 0.1392, 0.6347], ["O", 0.6398, 0.9727, 0.7784], ["Zr", 0.9628, 0.6612, 0.6625], ["Ga", 0.3164, 0.553, 0.7337], ["Ga", 0.8265, 0.4778, 0.8786], ["O", 0.5013, 0.0128, 0.9642], ["O", 0.1706, 0.8285, 0.6352], ["Ga", 0.1671, 0.0315, 0.9382], ["O", 0.6756, 0.7247, 0.8083], ["O", 0.8158, 0.4716, 0.6804], ["O", 0.1336, 0.8685, 0.9163], ["O", 0.5204, 0.6447, 0.9101], ["O", 0.3124, 0.67, 0.9654], ["O", 0.7331, 0.8179, 0.8617], ["Ga", 0.0886, 0.9395, 0.7657], ["O", 0.6277, 0.8555, 0.6876], ["Zr", 0.5838, 0.6498, 0.6689], ["O", 0.1844, 0.2164, 0.8459], ["Zr", 0.5655, 0.1321, 0.9271], ["Ga", 0.2695, 0.6589, 0.6683], ["O", 0.867, 0.1904, 0.8007], ["Zr", 0.7476, 0.1999, 0.7638], ["O", 0.8405, 0.416, 0.7883], ["O", 0.2119, 0.3537, 0.7411], ["O", 0.2431, 0.7857, 0.8632], ["O", 0.1677, 0.328, 0.6333], ["O", 0.4427, 0.1518, 0.6828], ["O", 0.698, 0.3177, 0.7315], ["Ga", 0.2901, 0.6266, 0.7986], ["Ga", 0.9665, 0.5975, 0.7716], ["O", 0.8325, 0.1699, 0.9639], ["Zr", 0.4255, 0.9561, 0.7668], ["Ga", 0.2252, 0.9519, 0.8801], ["Ga", 0.2855, 0.3066, 0.8805], ["O", 0.3504, 0.8201, 0.8029], ["O", 0.4071, 0.0523, 0.9013], ["Ga", 0.3473, 0.9976, 0.6546], ["O", 0.9013, 0.2122, 0.7385], ["O", 0.8961, 0.9985, 0.9042], ["Ga", 0.4797, 0.8511, 0.7073], ["O", 0.8287, 0.6532, 0.9648], ["O", 0.0017, 0.0029, 0.6334], ["Zr", 0.9966, 0.0436, 0.8646], ["O", 0.3451, 0.6624, 0.634], ["O", 0.5538, 0.0231, 0.7291], ["O", 0.0024, 0.5645, 0.9064], ["O", 0.9273, 0.9702, 0.819], ["Zr", 0.347, 0.5368, 0.9364], ["O", 0.5683, 0.9379, 0.8458], ["O", 0.7343, 0.1702, 0.6799], ["Zr", 0.8141, 0.4936, 0.9392], ["Ga", 0.6007, 0.1769, 0.7034], ["Zr", 0.1653, 0.5697, 0.8757], ["Ga", 0.9375, 0.8965, 0.7007], ["Zr", 0.1582, 0.711, 0.9376], ["O", 0.6624, 0.3233, 0.6322], ["Ga", 0.3143, 0.2786, 0.7633], ["O", 0.656, 0.0103, 0.9135], ["O", 0.4058, 0.5955, 0.7728], ["O", 0.8365, 0.6713, 0.6322], ["Zr", 0.8732, 0.7604, 0.8272], ["O", 0.541, 0.4671, 0.6948], ["O", 0.4944, 0.0008, 0.6333], ["Ga", 0.7582, 0.0172, 0.6627], ["O", 0.2858, 0.6761, 0.9119], ["O", 0.2023, 0.1096, 0.7863], ["O", 0.4701, 0.4125, 0.8692], ["O", 0.2183, 0.8942, 0.7484], ["Ga", 0.1564, 0.7637, 0.716], ["O", 0.6632, 0.3244, 0.9634], ["O", 0.3213, 0.155, 0.9616], ["O", 0.4174, 0.3675, 0.798], ["Ga", 0.3102, 0.1914, 0.8209], ["O", 0.0029, 0.0054, 0.9622], ["O", 0.2075, 0.5203, 0.8326], ["Zr", 0.7354, 0.9656, 0.8153]]}, "structure_after_r2scan": {"lattice_angstrom": [[9.228, 5.328, 0.0], [-9.228, 5.328, 0.0], [0.0, 0.0, 45.86]], "sites_fractional": [["Si", 0.9962, 0.4967, 0.5976], ["Si", 0.1669, 0.8305, 0.5983], ["Si", 0.9997, 0.9979, 0.5977], ["Si", 0.1677, 0.3328, 0.5979], ["Si", 0.3348, 0.6645, 0.5983], ["Si", 0.3291, 0.1612, 0.598], ["Si", 0.5012, 0.5011, 0.5982], ["Si", 0.6696, 0.8333, 0.5988], ["Si", 0.5007, 0.9986, 0.5977], ["Si", 0.6647, 0.3294, 0.5973], ["Si", 0.8324, 0.6648, 0.5966], ["Si", 0.834, 0.1641, 0.5967], ["C", 0.1661, 0.6637, 0.585], ["C", 0.3326, 0.9974, 0.5842], ["C", 0.166, 0.1653, 0.5838], ["C", 0.334, 0.4991, 0.5842], ["C", 0.5015, 0.8317, 0.5848], ["C", 0.497, 0.3308, 0.5852], ["C", 0.667, 0.6667, 0.5841], ["C", 0.8336, 0.9979, 0.584], ["C", 0.667, 0.1641, 0.5835], ["C", 0.8315, 0.4979, 0.5834], ["C", 0.0011, 0.8319, 0.5842], ["C", 0.0004, 0.3328, 0.5842], ["Si", 0.1665, 0.666, 0.5431], ["Si", 0.3329, 0.9995, 0.5429], ["Si", 0.1666, 0.1664, 0.5428], ["Si", 0.3335, 0.4998, 0.543], ["Si", 0.5006, 0.833, 0.5432], ["Si", 0.499, 0.3328, 0.5432], ["Si", 0.6664, 0.6669, 0.5428], ["Si", 0.833, 0.9993, 0.5428], ["Si", 0.6666, 0.166, 0.5427], ["Si", 0.833, 0.4995, 0.5426], ["Si", 0.0006, 0.8333, 0.5429], ["Si", 0.0, 0.3335, 0.5428], ["C", 0.1667, 0.5, 0.5291], ["C", 0.3333, 0.8333, 0.5291], ["C", 0.1667, 1.0, 0.5291], ["C", 0.3333, 0.3333, 0.5291], ["C", 0.5, 0.6667, 0.5291], ["C", 0.5, 0.1667, 0.5291], ["C", 0.6667, 0.5, 0.5291], ["C", 0.8333, 0.8333, 0.5291], ["C", 0.6667, 1.0, 0.5291], ["C", 0.8333, 0.3333, 0.5291], ["C", 0.0, 0.6667, 0.5291], ["C", 0.0, 0.1667, 0.5291], ["Si", 0.1667, 0.5, 0.4878], ["Si", 0.3333, 0.8333, 0.4878], ["Si", 0.1667, 1.0, 0.4878], ["Si", 0.3333, 0.3333, 0.4878], ["Si", 0.5, 0.6667, 0.4878], ["Si", 0.5, 0.1667, 0.4878], ["Si", 0.6667, 0.5, 0.4878], ["Si", 0.8333, 0.8333, 0.4878], ["Si", 0.6667, 1.0, 0.4878], ["Si", 0.8333, 0.3333, 0.4878], ["Si", 0.0, 0.6667, 0.4878], ["Si", 0.0, 0.1667, 0.4878], ["C", 0.1667, 0.6667, 0.474], ["C", 0.3333, 0.0, 0.474], ["C", 0.1667, 0.1667, 0.474], ["C", 0.3333, 0.5, 0.474], ["C", 0.5, 0.8333, 0.474], ["C", 0.5, 0.3333, 0.474], ["C", 0.6667, 0.6667, 0.474], ["C", 0.8333, 0.0, 0.474], ["C", 0.6667, 0.1667, 0.474], ["C", 0.8333, 0.5, 0.474], ["C", 0.0, 0.8333, 0.474], ["C", 0.0, 0.3333, 0.474], ["Si", 0.1667, 0.6667, 0.4328], ["Si", 0.3333, 0.0, 0.4328], ["Si", 0.1667, 0.1667, 0.4328], ["Si", 0.3333, 0.5, 0.4328], ["Si", 0.5, 0.8333, 0.4328], ["Si", 0.5, 0.3333, 0.4328], ["Si", 0.6667, 0.6667, 0.4328], ["Si", 0.8333, 0.0, 0.4328], ["Si", 0.6667, 0.1667, 0.4328], ["Si", 0.8333, 0.5, 0.4328], ["Si", 0.0, 0.8333, 0.4328], ["Si", 0.0, 0.3333, 0.4328], ["C", 1.0, 0.5, 0.4192], ["C", 0.1667, 0.8333, 0.4192], ["C", 0.0, 0.0, 0.4192], ["C", 0.1667, 0.3333, 0.4192], ["C", 0.3333, 0.6667, 0.4192], ["C", 0.3333, 0.1667, 0.4192], ["C", 0.5, 0.5, 0.4192], ["C", 0.6667, 0.8333, 0.4192], ["C", 0.5, 1.0, 0.4192], ["C", 0.6667, 0.3333, 0.4192], ["C", 0.8333, 0.6667, 0.4192], ["C", 0.8333, 0.1667, 0.4192], ["Si", 1.0, 0.5, 0.378], ["Si", 0.1667, 0.8333, 0.378], ["Si", 0.0, 0.0, 0.378], ["Si", 0.1667, 0.3333, 0.378], ["Si", 0.3333, 0.6667, 0.378], ["Si", 0.3333, 0.1667, 0.378], ["Si", 0.5, 0.5, 0.378], ["Si", 0.6667, 0.8333, 0.378], ["Si", 0.5, 1.0, 0.378], ["Si", 0.6667, 0.3333, 0.378], ["Si", 0.8333, 0.6667, 0.378], ["Si", 0.8333, 0.1667, 0.378], ["C", 0.1667, 0.6667, 0.3642], ["C", 0.3333, 0.0, 0.3642], ["C", 0.1667, 0.1667, 0.3642], ["C", 0.3333, 0.5, 0.3642], ["C", 0.5, 0.8333, 0.3642], ["C", 0.5, 0.3333, 0.3642], ["C", 0.6667, 0.6667, 0.3642], ["C", 0.8333, 0.0, 0.3642], ["C", 0.6667, 0.1667, 0.3642], ["C", 0.8333, 0.5, 0.3642], ["C", 0.0, 0.8333, 0.3642], ["C", 0.0, 0.3333, 0.3642], ["H", 0.1667, 0.6667, 0.3409], ["H", 0.3333, 0.0, 0.3409], ["H", 0.1667, 0.1667, 0.3409], ["H", 0.3333, 0.5, 0.3409], ["H", 0.5, 0.8333, 0.3409], ["H", 0.5, 0.3333, 0.3409], ["H", 0.6667, 0.6667, 0.3409], ["H", 0.8333, 0.0, 0.3409], ["H", 0.6667, 0.1667, 0.3409], ["H", 0.8333, 0.5, 0.3409], ["H", 0.0, 0.8333, 0.3409], ["H", 0.0, 0.3333, 0.3409], ["Si", 0.0007, 0.5049, 0.0005], ["Si", 0.1682, 0.8381, 0.0028], ["Si", 0.0028, 0.0018, 0.9996], ["Si", 0.1704, 0.3393, 0.9974], ["Si", 0.331, 0.668, 0.0013], ["Si", 0.3311, 0.1649, 0.9976], ["Si", 0.4977, 0.5023, 0.9991], ["Si", 0.6651, 0.8313, 0.0002], ["Si", 0.4994, 0.0011, 0.9994], ["Si", 0.6632, 0.3301, 0.0001], ["Si", 0.8313, 0.6659, 0.0002], ["Si", 0.8333, 0.17, 0.9996], ["C", 0.1656, 0.6688, 0.0147], ["C", 0.3357, 0.004, 0.0142], ["C", 0.1675, 0.1697, 0.0121], ["C", 0.3328, 0.502, 0.014], ["C", 0.4997, 0.8345, 0.0133], ["C", 0.4975, 0.3331, 0.012], ["C", 0.6657, 0.6663, 0.0136], ["C", 0.8346, 0.0018, 0.0127], ["C", 0.6665, 0.1668, 0.0136], ["C", 0.8311, 0.4984, 0.0136], ["C", 0.998, 0.8343, 0.0139], ["C", 0.0016, 0.3367, 0.0121], ["Si", 0.1663, 0.6665, 0.0555], ["Si", 0.3344, 0.0015, 0.055], ["Si", 0.1671, 0.1675, 0.0541], ["Si", 0.3331, 0.5, 0.0548], ["Si", 0.4999, 0.8335, 0.0547], ["Si", 0.499, 0.3328, 0.0541], ["Si", 0.6662, 0.6663, 0.0547], ["Si", 0.8339, 0.0004, 0.0545], ["Si", 0.6666, 0.1666, 0.0548], ["Si", 0.8326, 0.4992, 0.0549], ["Si", 0.9991, 0.8336, 0.055], ["Si", 0.0006, 0.334, 0.0542], ["C", 0.1667, 0.5, 0.0685], ["C", 0.3333, 0.8333, 0.0685], ["C", 0.1667, 1.0, 0.0685], ["C", 0.3333, 0.3333, 0.0685], ["C", 0.5, 0.6667, 0.0685], ["C", 0.5, 0.1667, 0.0685], ["C", 0.6667, 0.5, 0.0685], ["C", 0.8333, 0.8333, 0.0685], ["C", 0.6667, 1.0, 0.0685], ["C", 0.8333, 0.3333, 0.0685], ["C", 0.0, 0.6667, 0.0685], ["C", 0.0, 0.1667, 0.0685], ["Si", 0.1667, 0.5, 0.1098], ["Si", 0.3333, 0.8333, 0.1098], ["Si", 0.1667, 1.0, 0.1098], ["Si", 0.3333, 0.3333, 0.1098], ["Si", 0.5, 0.6667, 0.1098], ["Si", 0.5, 0.1667, 0.1098], ["Si", 0.6667, 0.5, 0.1098], ["Si", 0.8333, 0.8333, 0.1098], ["Si", 0.6667, 1.0, 0.1098], ["Si", 0.8333, 0.3333, 0.1098], ["Si", 0.0, 0.6667, 0.1098], ["Si", 0.0, 0.1667, 0.1098], ["C", 0.1667, 0.6667, 0.1236], ["C", 0.3333, 0.0, 0.1236], ["C", 0.1667, 0.1667, 0.1236], ["C", 0.3333, 0.5, 0.1236], ["C", 0.5, 0.8333, 0.1236], ["C", 0.5, 0.3333, 0.1236], ["C", 0.6667, 0.6667, 0.1236], ["C", 0.8333, 0.0, 0.1236], ["C", 0.6667, 0.1667, 0.1236], ["C", 0.8333, 0.5, 0.1236], ["C", 0.0, 0.8333, 0.1236], ["C", 0.0, 0.3333, 0.1236], ["Si", 0.1667, 0.6667, 0.1647], ["Si", 0.3333, 0.0, 0.1647], ["Si", 0.1667, 0.1667, 0.1647], ["Si", 0.3333, 0.5, 0.1647], ["Si", 0.5, 0.8333, 0.1647], ["Si", 0.5, 0.3333, 0.1647], ["Si", 0.6667, 0.6667, 0.1647], ["Si", 0.8333, 0.0, 0.1647], ["Si", 0.6667, 0.1667, 0.1647], ["Si", 0.8333, 0.5, 0.1647], ["Si", 0.0, 0.8333, 0.1647], ["Si", 0.0, 0.3333, 0.1647], ["C", 1.0, 0.5, 0.1783], ["C", 0.1667, 0.8333, 0.1783], ["C", 0.0, 0.0, 0.1783], ["C", 0.1667, 0.3333, 0.1783], ["C", 0.3333, 0.6667, 0.1783], ["C", 0.3333, 0.1667, 0.1783], ["C", 0.5, 0.5, 0.1783], ["C", 0.6667, 0.8333, 0.1783], ["C", 0.5, 1.0, 0.1783], ["C", 0.6667, 0.3333, 0.1783], ["C", 0.8333, 0.6667, 0.1783], ["C", 0.8333, 0.1667, 0.1783], ["Si", 1.0, 0.5, 0.2196], ["Si", 0.1667, 0.8333, 0.2196], ["Si", 0.0, 0.0, 0.2196], ["Si", 0.1667, 0.3333, 0.2196], ["Si", 0.3333, 0.6667, 0.2196], ["Si", 0.3333, 0.1667, 0.2196], ["Si", 0.5, 0.5, 0.2196], ["Si", 0.6667, 0.8333, 0.2196], ["Si", 0.5, 1.0, 0.2196], ["Si", 0.6667, 0.3333, 0.2196], ["Si", 0.8333, 0.6667, 0.2196], ["Si", 0.8333, 0.1667, 0.2196], ["C", 0.1667, 0.6667, 0.2334], ["C", 0.3333, 0.0, 0.2334], ["C", 0.1667, 0.1667, 0.2334], ["C", 0.3333, 0.5, 0.2334], ["C", 0.5, 0.8333, 0.2334], ["C", 0.5, 0.3333, 0.2334], ["C", 0.6667, 0.6667, 0.2334], ["C", 0.8333, 0.0, 0.2334], ["C", 0.6667, 0.1667, 0.2334], ["C", 0.8333, 0.5, 0.2334], ["C", 0.0, 0.8333, 0.2334], ["C", 0.0, 0.3333, 0.2334], ["H", 0.1667, 0.6667, 0.2567], ["H", 0.3333, 0.0, 0.2567], ["H", 0.1667, 0.1667, 0.2567], ["H", 0.3333, 0.5, 0.2567], ["H", 0.5, 0.8333, 0.2567], ["H", 0.5, 0.3333, 0.2567], ["H", 0.6667, 0.6667, 0.2567], ["H", 0.8333, 0.0, 0.2567], ["H", 0.6667, 0.1667, 0.2567], ["H", 0.8333, 0.5, 0.2567], ["H", 0.0, 0.8333, 0.2567], ["H", 0.0, 0.3333, 0.2567], ["O", 0.9593, 0.4387, 0.8552], ["Ga", 0.042, 0.1736, 0.7195], ["O", 0.3417, 0.8477, 0.6837], ["Ga", 0.3973, 0.9086, 0.8389], ["O", 0.1968, 0.2128, 0.6894], ["O", 0.0771, 0.841, 0.6894], ["O", 0.7905, 0.7021, 0.6912], ["O", 0.5375, 0.1319, 0.7822], ["O", 0.9217, 0.0416, 0.6869], ["O", 0.1942, 0.116, 0.8984], ["O", 0.9807, 0.492, 0.6341], ["O", 0.0032, 0.5273, 0.9638], ["O", 0.9611, 0.6318, 0.7336], ["O", 0.1716, 0.8485, 0.9676], ["Ga", 0.3873, 0.2698, 0.6983], ["O", 0.1867, 0.3601, 0.9621], ["O", 0.4044, 0.225, 0.7355], ["Zr", 0.9863, 0.3812, 0.8151], ["O", 0.6832, 0.8383, 0.6353], ["Ga", 0.148, 0.1643, 0.6505], ["O", 0.6725, 0.8326, 0.9645], ["O", 0.0432, 0.872, 0.8584], ["O", 0.1148, 0.5412, 0.7826], ["O", 0.2267, 0.4176, 0.8958], ["O", 0.3445, 0.0503, 0.842], ["Zr", 0.6308, 0.6011, 0.8802], ["Ga", 0.7039, 0.9604, 0.8777], ["O", 0.109, 0.6019, 0.6883], ["O", 0.0106, 0.9863, 0.7369], ["Zr", 0.7336, 0.5077, 0.7191], ["O", 0.8387, 0.1662, 0.6329], ["O", 0.3407, 0.7286, 0.7358], ["Ga", 0.5633, 0.5547, 0.7865], ["O", 0.4873, 0.5094, 0.9638], ["O", 0.7883, 0.566, 0.8498], ["O", 0.9945, 0.7581, 0.7898], ["Zr", 0.8182, 0.9973, 0.9422], ["O", 0.8524, 0.0986, 0.8542], ["O", 0.731, 0.3213, 0.9067], ["Ga", 0.8071, 0.3185, 0.6531], ["O", 0.7679, 0.5792, 0.906], ["O", 0.5139, 0.5204, 0.6339], ["O", 0.3868, 0.5943, 0.6931], ["O", 0.6651, 0.551, 0.7556], ["O", 0.3039, 0.1357, 0.6345], ["O", 0.6469, 0.9636, 0.7777], ["Zr", 0.9648, 0.6544, 0.6617], ["Ga", 0.3259, 0.5456, 0.7339], ["Ga", 0.8354, 0.4734, 0.8792], ["O", 0.5025, 0.009, 0.964], ["O", 0.1706, 0.8256, 0.635], ["Ga", 0.1702, 0.0237, 0.9387], ["O", 0.6826, 0.7145, 0.8088], ["O", 0.8201, 0.4649, 0.6804], ["O", 0.1391, 0.8638, 0.916], ["O", 0.5203, 0.6308, 0.9092], ["O", 0.3139, 0.6659, 0.9653], ["O", 0.7411, 0.8127, 0.8622], ["Ga", 0.0955, 0.9311, 0.7658], ["O", 0.6292, 0.8464, 0.6872], ["Zr", 0.5881, 0.643, 0.6683], ["O", 0.1906, 0.2089, 0.8455], ["Zr", 0.574, 0.1285, 0.9274], ["Ga", 0.2709, 0.6465, 0.6685], ["O", 0.8701, 0.1813, 0.8004], ["Zr", 0.7537, 0.1913, 0.7631], ["O", 0.8485, 0.4076, 0.7878], ["O", 0.2186, 0.3466, 0.7413], ["O", 0.2511, 0.7803, 0.8633], ["O", 0.1712, 0.328, 0.6334], ["O", 0.4408, 0.1408, 0.6829], ["O", 0.7025, 0.3091, 0.731], ["Ga", 0.2965, 0.6184, 0.799], ["Ga", 0.9743, 0.5892, 0.7712], ["O", 0.8314, 0.1667, 0.9634], ["Zr", 0.4314, 0.9457, 0.7667], ["Ga", 0.2342, 0.9483, 0.8804], ["Ga", 0.2919, 0.3006, 0.8801], ["O", 0.358, 0.8126, 0.8031], ["O", 0.4163, 0.0489, 0.9011], ["Ga", 0.3467, 0.99, 0.6542], ["O", 0.9093, 0.2055, 0.7383], ["O", 0.9025, 0.9954, 0.904], ["Ga", 0.4833, 0.8438, 0.7071], ["O", 0.8284, 0.6514, 0.9647], ["O", 0.0022, 0.0033, 0.6334], ["Zr", 0.0031, 0.0371, 0.8648], ["O", 0.3457, 0.6619, 0.6338], ["O", 0.5582, 0.0155, 0.7288], ["O", 0.0094, 0.5622, 0.9061], ["O", 0.9324, 0.9619, 0.8188], ["Zr", 0.3485, 0.5302, 0.937], ["O", 0.5762, 0.9305, 0.8456], ["O", 0.7323, 0.1609, 0.6795], ["Zr", 0.8158, 0.4915, 0.9401], ["Ga", 0.6006, 0.1682, 0.7032], ["Zr", 0.1719, 0.5639, 0.8761], ["Ga", 0.9389, 0.8882, 0.7008], ["Zr", 0.1624, 0.7062, 0.9379], ["O", 0.6647, 0.3224, 0.6323], ["Ga", 0.3204, 0.2703, 0.7633], ["O", 0.6636, 0.0071, 0.9131], ["O", 0.4115, 0.5849, 0.7734], ["O", 0.838, 0.6678, 0.6324], ["Zr", 0.8819, 0.7539, 0.8273], ["O", 0.5457, 0.4588, 0.6943], ["O", 0.4956, 0.9982, 0.6331], ["Ga", 0.7605, 0.0107, 0.6621], ["O", 0.2901, 0.6704, 0.912], ["O", 0.21, 0.1008, 0.7862], ["O", 0.4764, 0.4041, 0.8682], ["O", 0.2245, 0.8851, 0.748], ["Ga", 0.1601, 0.7589, 0.715], ["O", 0.6646, 0.3227, 0.9634], ["O", 0.3225, 0.1524, 0.9616], ["O", 0.4245, 0.3576, 0.798], ["Ga", 0.3175, 0.1843, 0.8209], ["O", 0.0057, 0.0025, 0.9623], ["O", 0.2121, 0.512, 0.8327], ["Zr", 0.7422, 0.9595, 0.815]]}, "definitions": "The barrier for holes is the channel's valence edge less the insulator's, and that for electrons is the insulator's conduction edge less the channel's. By our own rule, the glass's valence edge passes over one filled level for every 20 anions, which in oxides usually puts it 0.2 to 0.7 eV under the highest, and with nitrogen can put it further. Its conduction edge passes over up to as many empty levels that are spread over fewer than ten atoms.", "run_times": ["r²SCAN and HSE06 on the channel's crystal (8 atoms): 8 s on 16 vCPUs (Intel Xeon).", "melt, quench and vibrations of the glass with PET-MAD, 6 runs (108 atoms): 845 to 2,530 s each on 4 vCPUs (AMD EPYC, Intel Xeon).", "r²SCAN relaxation of the glass in the DFT code, 6 runs (108 atoms): 100 to 278 s each on 16 vCPUs (AMD EPYC, Intel Xeon).", "levels of the glass in the DFT code, once with HSE06 and twice with dielectric-dependent PBE0, 6 runs (108 atoms): 224 to 487 s each on 16 vCPUs (AMD EPYC, Intel Xeon).", "melt and quench of the insulator on the channel with PET-MAD, 10 runs (288 atoms): 808 to 1,857 s each on 16 vCPUs (AMD EPYC, Intel Xeon).", "r²SCAN relaxation of the stack in the DFT code, 10 runs (384 atoms): 183 to 539 s each on 16 vCPUs (AMD EPYC, Intel Xeon)."]}